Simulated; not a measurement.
{"formula": "C10H18Cl3N2O5Tb", "space_group": "P-1", "property": "effective masses", "method": {"name": "r²SCAN+rVV10 without spin–orbit coupling or phonons, as the bare bands' conductivity masses, averaged over each edge's carriers at 300 K", "program": "Our DFT code and BoltzTraP2 26.3.1"}, "notes": ["A carrier's mass is the harmonic mean over directions.", "The distance to the next band is the least at one k-point, among the states within 0.1 eV of the edge.", "Real 4f levels, which are left out, can lie within the gap, and then take the place of a band edge.", "Values are capped at 50 mₑ. A heavier mass is only rough, and the interpolation's noise can make it far too light.", "Coordinates of k are in the reciprocal axes of the conventional cell.", "The remaining notes are on the crystal's structure and ground state.", "Tb is calculated as trivalent, with its 4f electrons held in the core, so their moment and levels are left out. Its PAW file is pslibrary's, regenerated with an added f projector that was set by agreement with VASP.", "Tb's filled 4f level can really lie above the anions' bands, and narrow the gap greatly.", "The gap in r²SCAN+rVV10 is usually too narrow, unless a real 4f level lies inside it."], "structure": {"cell": {"a": 6.84, "b": 10.881, "c": 11.292, "alpha": 89.06, "beta": 86.55, "gamma": 74.96}, "sites": [["N", "2i", 0.1091, 0.0859, 0.1982], ["N", "2i", 0.1573, 0.3208, 0.154], ["H", "2i", 0.0295, 0.4629, 0.6144], ["H", "2i", 0.0271, 0.9552, 0.3122], ["H", "2i", 0.1362, 0.7746, 0.1759], ["H", "2i", 0.1408, 0.5024, 0.2101], ["H", "2i", 0.1917, 0.922, 0.5215], ["H", "2i", 0.2501, 0.4608, 0.6413], ["H", "2i", 0.2556, 0.1009, 0.5209], ["H", "2i", 0.268, 0.5735, 0.0165], ["H", "2i", 0.2991, 0.8994, 0.6392], ["H", "2i", 0.2886, 0.8109, 0.9718], ["H", "2i", 0.3108, 0.2025, 0.8799], ["H", "2i", 0.3215, 0.025, 0.9209], ["H", "2i", 0.3332, 0.0369, 0.3978], ["H", "2i", 0.3498, 0.4212, 0.848], ["H", "2i", 0.3504, 0.3249, 0.4668], ["H", "2i", 0.4039, 0.3261, 0.3302], ["H", "2i", 0.4055, 0.6729, 0.4008], ["H", "2i", 0.4435, 0.2473, 0.6409], ["Tb", "2i", -0.0036, 0.2636, 0.3464], ["C", "2i", 0.0928, 0.9686, 0.225], ["C", "2i", 0.155, 0.8666, 0.1476], ["C", "2i", 0.1809, 0.438, 0.1353], ["C", "2i", 0.1904, 0.1061, 0.0901], ["C", "2i", 0.2075, 0.2363, 0.064], ["C", "2i", 0.2393, 0.8869, 0.0366], ["C", "2i", 0.2515, 0.4776, 0.0276], ["C", "2i", 0.2573, 0.0079, 0.0076], ["C", "2i", 0.2752, 0.2702, 0.9522], ["C", "2i", 0.2976, 0.3923, 0.934], ["O", "2i", 0.1116, 0.5164, 0.6438], ["O", "2i", 0.2078, 0.0799, 0.4454], ["O", "2i", 0.2246, 0.8608, 0.5859], ["O", "2i", 0.2925, 0.3248, 0.3889], ["O", "2i", 0.4503, 0.3293, 0.6059], ["Cl", "2i", 0.0807, 0.6959, 0.4121], ["Cl", "2i", 0.3356, 0.6747, 0.7832], ["Cl", "2i", 0.4112, 0.0622, 0.6906]], "relaxed_in": "r²SCAN+rVV10", "starting_structure": "a measured one from the Crystallography Open Database"}, "values": {"electron_mass_mₑ": 4.8, "electron_masses_by_direction_mₑ": {"at 3° from the normal to the ac plane": 2.2, "at 3° from a": 6.4, "normal to the ab plane": "over 50"}, "electron_density_of_states_mass_mₑ": 4.6, "effective_density_of_conduction_states_at_300_K_per_cm3": 2.5e+20, "conduction_bottom_at": "zone-boundary point k = (0, 0, 0.5)", "distance_to_the_next_conduction_band_eV": 0.06, "hole_mass_mₑ": 7.7, "hole_masses_by_direction_mₑ": {"at 8° from [110]": 3.7, "at 19° from [1−10]": 8.4, "normal to the ab plane": "over 50"}, "hole_density_of_states_mass_mₑ": 8.4, "effective_density_of_valence_states_at_300_K_per_cm3": 6.1e+20, "valence_top_at": "near k = (0.13, 0.22, 0.15)", "distance_to_the_next_valence_band_eV": 0.0}, "ground_state": {"method": "r²SCAN+rVV10", "program": "our DFT code", "energy_above_hull_meV_per_atom": 136, "magnetic_order_without_4f_moments": "none"}, "notes_on_the_results": {"notes": ["Electrons, whose edge lies at the zone-boundary point k = (0, 0, 0.5): 2.20 mₑ at 3° from the normal to the ac plane, 6.36 at 3° from a and 110 normal to the ab plane, with a harmonic mean of 4.84. Their density-of-states mass, with all bands and valleys, is 4.58 mₑ. At the edge's own wavevector, the next band lies 0.24 eV higher. Among the states within 0.1 eV of the edge, that vertical distance falls to about 0.06 eV.", "Holes, whose edge lies at a point near k = (0.13, 0.22, 0.15): 3.70 mₑ at 8° from [110], 8.40 at 19° from [1−10] and 1200 normal to the ab plane, with a harmonic mean of 7.69. Their density-of-states mass, with all bands and valleys, is 8.40 mₑ. At the edge's own wavevector, the next band lies 0.21 eV lower. Among the states within 0.1 eV of the edge, that vertical distance falls to zero."], "on_the_method": {"known_error": "We have no test on crystals of molecules or on bands as narrow as its electrons' and holes', whose masses depend strongly on the functional, and whose real carriers often hop as small polarons."}}, "run_times": {"this_property": ["Our DFT code, r²SCAN+rVV10 single point with band energies, 6 runs (78 atoms, 12 k-points): from 12 s (bands at 1 k-point) to 2.5 min (bands at 320 k-points) on 16 vCPUs, summing to 7.9 min.", "BoltzTraP2, band interpolation and Boltzmann transport (78 atoms, 5 bands, 434 irreducible k-points): 3 s on 4 vCPUs (AMD EPYC).", "Together these used 2.1 vCPU-hours."]}}